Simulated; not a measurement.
{"formula": "Ra2UPuO6", "space_group": "Fm-3m", "property": "magnetic ordering temperature, exchange couplings and magnons", "method": {"name": "r²SCAN+U (U = 1 eV on uranium and 1 eV on Pu) fit to collinear orders' energies, with a classical Monte Carlo", "program": "The DFT code and UppASD 6.0.2", "known_error": "Our tests had too few crystals with such spins to give its error."}, "notes": ["Because of the f moments of Pu and U, none of the figures below is given as a value.", "The couplings are from the energies of collinear orders, with the relaxed crystal held. 11 runs were made, in cells of up to 20 atoms. The k-meshes have 32 to 64 points. The order's distortion, which is averaged out of the structure, is left out of these runs too. It lowers the calculated order, so the model can understate that order's stability and its ordering temperature.", "The Curie–Weiss temperature is much rougher than an ordering temperature, and can have the wrong sign where couplings compete.", "With a U the couplings and magnons may still be too strong. Classical spins order too low, which can hide that in the temperature.", "The remaining notes are on the crystal's structure and ground state.", "Nearly all the compounds of Ra from which the hull is built are copies of like elements' compounds, so a missing competing phase is likelier than usual.", "The ground state's moments on uranium and plutonium are the spins alone, without the orbital moments that spin–orbit coupling brings. The real moments on uranium and plutonium, and their order, may be quite different, or they may vanish.", "In our tests on UO₂, CeO₂ and CeF₃, the gap in r²SCAN+U was about 1 to 3 eV too narrow (against the measured gaps in Chen and Kaltsoyannis, J. Phys. Chem. C 126, 11426, 2022; Lukens et al., Chemical Science, 2023; and Itoh et al., Journal of Luminescence, 2009).", "With spin–orbit coupling a gap in r²SCAN+U is usually too narrow, so it needn't be nearer the real one than the gap without.", "r²SCAN+U can choose the wrong magnetic order, or give one to a crystal that really has none."], "caution": "The crystal's structure or ground state is in some doubt; see the notes after the results.", "values": {"neel_temperature_K": null}, "structure": {"cell": {"a": 8.958}, "sites": [["Ra", "8c", 0.25, 0.25, 0.25], ["U", "4a", 0, 0, 0], ["Pu", "4b", 0.5, 0.5, 0.5], ["O", "24e", 0.2407, 0, 0]], "relaxed_in": "r²SCAN+U (U = 1 eV on uranium and 1 eV on Pu)", "starting_structure": "a guess, made by putting other elements into another crystal's structure, with its cell estimated from like compounds, by learned potentials and a fit to DFT's volumes"}, "ground_state": {"method": "r²SCAN+U", "program": "dft", "energy_above_hull_meV_per_atom": 0, "magnetic_order": "antiferromagnetic"}, "notes_on_the_results": {"notes": ["They are fitted to E = −Σ J e·e over pairs of unit vectors, so a positive J favours parallel spins. There are 6 couplings, out to 9.0 Å, which take in those of longer bonds. The fit misses the energies by 0.04 meV per spin, where those energies span 14 meV per spin. The spins are U 1.0 and Pu 5.0 μB, by the orders' net moments. Spin–orbit coupling is left out, and the functional describes the f moments of Pu and U badly, so what follows may be far from the truth.", "The chief couplings in meV, each with the first atom's number of such neighbours and how their spins lie: U–Pu +3.30 (6 at 4.48 Å, 33% opposed), −0.97 (8 at 7.76 Å, opposed); U–U −0.04 (12 at 6.33 Å, 67% opposed), −0.16 (6 at 8.96 Å, parallel); Pu–Pu −0.04 (12 at 6.33 Å, 67% opposed), +0.12 (6 at 8.96 Å, parallel).", "All of one atom's couplings add up to: U +13.5, Pu +15.2 meV. In such a sum each counts as positive where it favours this order. In the model, parallel spins lie 1.5 meV per spin above this order, with the structure held.", "In the model this order is stable against every small turn, so no spiral, canting or other order lies lower.", "In a classical Monte Carlo (UppASD) it orders at 28 K, against 56 K in mean field. Couplings that oppose this order cancel 34% of those that favour it. The Monte Carlo's figure is sensitive to errors in that share. The Curie–Weiss temperature is +19 K for these classical spins.", "Magnons, by UppASD's linear spin-wave theory without anisotropy: their band is 34 meV wide, and long waves travel at 2.0 km/s in the fastest direction and 0.60 in the slowest.", "With the same couplings, quantum spins that all had one S would have mean-field and Curie–Weiss temperatures (S + 1)/S times as large as these classical ones. But the model's moments differ in size, and if the real spins do too, no such factor holds.", "The remaining notes are on the crystal's structure and ground state.", "An order of the f orbitals strains the crystal by up to 0.3% and shifts atoms by up to 0.01 Å, which is averaged out in the structure that is given."]}, "run_times": {"this_property": ["r²SCAN+U single point, 11 runs (spin-polarised): from 52 s (10 atoms, 4×4×4 k-mesh) to 4.4 min (20 atoms, 32 k-points) on 4 vCPUs (Intel Xeon), summing to 27 min.", "UppASD, classical Heisenberg Monte Carlo temperature scan with the model's ground state and spin waves (4 spins and 64 couplings per cell, supercells of some thousands of spins): 28 s on 16 vCPUs (AMD EPYC).", "Together these used 1.9 vCPU-hours."]}}